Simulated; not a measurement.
{"formula": "MnNi5S", "space_group": "P4/mmm", "property": "relaxed structure and formation energy", "method": {"name": "r²SCAN", "program": "dft", "known_error": "On magnetic metals in our tests, it missed measured formation enthalpies by 0.08 eV per atom and volumes by 2% on average. Its competing phases and elements may have used any of our builds. Put on one zero, their energies agreed within 0.13 meV per atom in nine of ten, but about one magnetic run in fifty ended in another state."}, "notes": ["A learned potential took the relaxation's first steps, and DFT finished it. No distortion of lower symmetry was looked for, except any that an order of spins or orbitals brings, so the crystal may be unstable against one.", "The hull is built from a list of measured and predicted phases of these elements, in the same method. Most of those were relaxed by a learned potential and then loosely by DFT, which in a few left the potential's cell as it was.", "In our tests the cohesive energies of 22 transition metals missed by 0.4 eV per atom on average, and a compound carries its elements' errors in proportion.", "The states at the Fermi level are averaged over about 0.1 eV.", "A label such as Ni1 counts that element's sites, in the structure's order.", "Our list of phases has no other structure of this formula, so none was compared.", "r²SCAN can give a metal moments that are too large, or that the real one lacks, and can choose the wrong order."], "values": {"formation_energy_eV_per_atom": -0.22, "energy_above_hull_meV_per_atom": 100, "cohesive_energy_eV_per_atom": 4.43, "band_gap_eV": 0.0, "states_at_fermi_level_per_eV_per_atom": 0.4, "unenhanced_sommerfeld_coefficient_mJ_per_K2_per_mol_of_atoms": 0.95, "density_g_per_cm3": 7.85, "volume_Å3_per_atom": 11.49, "magnetic_order": "antiferromagnetic", "kind_of_order_is_decided_in_this_method": true, "net_moment_μB_per_formula_unit": 0.0, "dimensions_of_bonding": 3, "is_polar": false, "nearest_neighbours_Å": {"Ni–S": 2.23, "Mn–Ni": 2.53}, "neighbours": {"Mn": "12 Ni (4 at 2.53 and 8 at 2.55 Å) [cuboctahedron]", "Ni1": "4 Mn at 2.53 Å and 8 Ni at 2.55 Å [cuboctahedron]", "Ni2": "2 S at 2.23 Å (106° apart), 7 Ni (4 at 2.53, 2 at 2.55 and 1 at 2.67 Å) and 2 Mn at 2.55 Å", "S": "8 Ni at 2.23 Å [SNi₈ cube]"}, "shortest_distances_of_other_pairs_Å": {"Mn–Mn": 3.57}, "lowest_mixture_of_other_formulas": [{"formula": "Ni", "share_of_atoms": 0.714}, {"formula": "MnS", "space_group": "F-43m", "share_of_atoms": 0.286, "formation_energy_eV_per_atom": -1.12, "structure_is_from": "the Materials Project"}], "energy_above_that_mixture_meV_per_atom": 100}, "structure": {"cell": {"a": 3.571, "c": 6.308}, "sites": [["Mn", "1a", 0, 0, 0], ["Ni", "1c", 0.5, 0.5, 0], ["Ni", "4i", 0, 0.5, 0.2882], ["S", "1d", 0.5, 0.5, 0.5]], "relaxed_in": "r²SCAN", "before_relaxation": {"source": "a calculated one from the Alexandria database", "space_group": "P4/mmm", "cell": {"a": 3.606, "c": 6.302}, "sites": [["Mn", "1a", 0, 0, 0], ["Ni", "1c", 0.5, 0.5, 0], ["Ni", "4i", 0, 0.5, 0.2888], ["S", "1d", 0.5, 0.5, 0.5]]}}, "notes_on_the_results": {"notes": ["The formation energy is relative to antiferromagnetic δ-Mn (lower in r²SCAN than its usual form), ferromagnetic fcc Ni and orthorhombic S₈.", "The MnS in the mixture lies 45 meV per atom below its usual form, which is in space group Fm-3m (COD 9008675).", "The relaxed crystal is itself among the listed phases, one from Alexandria."]}, "run_times": {"relaxation_and_ground_state": ["The learned potential PET-OMat, first guess at the structure, which DFT may not use (7 atoms): 9 s on 4 vCPUs (AMD EPYC).", "r²SCAN single point, 7 runs (spin-polarised): from 8 s (7 atoms, 128 k-points) to 23 s (7 atoms, 1,152 k-points) on 4 vCPUs (AMD EPYC), summing to 1.8 min.", "r²SCAN single point, 3 runs (14 atoms, spin-polarised): from 10 s (256 k-points, light settings) to 12 s (588 k-points) on 16 vCPUs (AMD EPYC), summing to 33 s.", "r²SCAN relaxation, 2 runs (spin-polarised): 11 s (7 atoms, 486 k-points, 6 steps) and 14 s (14 atoms, 256 k-points, 7 steps) on 16 vCPUs (AMD EPYC).", "r²SCAN single point with band energies (14 atoms, 588 k-points, bands at 149 k-points, spin-polarised): 24 s on 16 vCPUs (AMD EPYC).", "Together these used 29 vCPU-minutes."]}}